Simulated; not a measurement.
{"formula": "Ti2FeIr2CuIn2", "space_group": "P-4m2", "property": "electric field gradients and quadrupole couplings", "method": {"name": "r²SCAN", "program": "dft", "known_error": "These runs use the DFT code's usual PAW data, as the ground state did."}, "notes": ["The gradients are for atoms at rest. Vzz is the tensor's principal value of largest size. A coupling is the size of eQVzz/h, for the isotope's tabulated quadrupole moment Q (Stone, IAEA, INDC(NDS)-0833, 2021). A site's number counts its element's sites in the structure's order.", "Spin–orbit coupling is left out, which can move the gradients at and beside Ir and In. In our tests it moved some heavy elements' by next to nothing, and Bi's in Bi₂Se₃ by over half.", "The gradients are those of the magnetic state, whose order, uneven filling of the orbitals or slight distortion can give a site a gradient or an asymmetry that the structure's symmetry forbids. Where it makes a site's atoms differ, the largest is given. An NQR line leaves out the hyperfine field of that order, which would split it.", "The remaining notes are on the crystal's structure and ground state.", "r²SCAN puts the magnetic metals Cr, Fe and Co too low in energy beside many of their compounds, so one that has been made can seem unstable, most of all where that element is among its competing phases.", "r²SCAN can give a metal moments that are too large, or that the real one lacks, and can choose the wrong order."], "caution": "Some of these results are doubtful; see the notes after them.", "structure": {"cell": {"a": 4.418, "c": 6.306}, "sites": [["Ti", "2g", 0, 0.5, 0.2423], ["Fe", "1a", 0, 0, 0], ["Ir", "1b", 0.5, 0.5, 0], ["Ir", "1d", 0, 0, 0.5], ["Cu", "1c", 0.5, 0.5, 0.5], ["In", "2g", 0, 0.5, 0.7475]], "relaxed_in": "r²SCAN", "starting_structure": "a calculated one from the Open Quantum Materials Database"}, "values": {"sites": {"Ti": {"Vzz_1e21_V_per_m2": -0.97, "asymmetry": 0.85, "isotope": "49Ti", "quadrupole_coupling_size_MHz": 5.78, "highest_NQR_line_MHz": 1.14}, "Fe": {"Vzz_1e21_V_per_m2": -0.64, "asymmetry": 0.0}, "Ir1": {"Vzz_1e21_V_per_m2": 4.57, "asymmetry": 0.0, "Vzz_axis": "along c", "isotope": "191Ir", "quadrupole_coupling_size_MHz": 90.1, "highest_NQR_line_MHz": 45.0}, "Ir2": {"Vzz_1e21_V_per_m2": -5.03, "asymmetry": 0.0, "Vzz_axis": "along c", "isotope": "191Ir", "quadrupole_coupling_size_MHz": 99.2, "highest_NQR_line_MHz": 49.6}, "Cu": {"Vzz_1e21_V_per_m2": 0.07, "asymmetry": 0.0, "isotope": "63Cu", "quadrupole_coupling_size_MHz": 0.392, "highest_NQR_line_MHz": 0.196}, "In": {"Vzz_1e21_V_per_m2": -2.5, "asymmetry": 0.89, "isotope": "115In", "quadrupole_coupling_size_MHz": 46.7, "highest_NQR_line_MHz": 7.25}}}, "ground_state": {"method": "r²SCAN", "program": "dft", "energy_above_hull_meV_per_atom": 94, "magnetic_order": "antiferromagnetic"}, "notes_on_the_results": {"notes": ["By Löwdin's projections in the DFT code, Ir1's d orbitals hold 8.12 electrons, and dxy + dx²−y² − (dxz + dyz)/2 − dz² is −0.06, with z along the axis of Vzz; Ir2's d orbitals hold 8.19 electrons, and dxy + dx²−y² − (dxz + dyz)/2 − dz² is +0.05, with z along the axis of Vzz. These counts move charge from anions to cations, so they compare only between sites with like neighbours, and to about 0.03 electron. A positive imbalance makes Vzz more positive, but uneven p orbitals, which aren't counted, often outweigh it.", "The gradient at Ir1 and Ir2 is less sure than the known error says.", "At Ti, Fe, Cu and In, a coarser mesh of k-points may change the gradient by up to a quarter, or by 0.04 × 10²¹ V/m² where it is small.", "Where the asymmetry is near 1, Vzz's sign and axis say little."]}, "run_times": {"this_property": ["r²SCAN single point with electric field gradients (16 atoms, 700 k-points, spin-polarised): 1.9 min on 16 vCPUs (AMD EPYC).", "r²SCAN single point with electric field gradients on a coarser k-mesh as a check (16 atoms, 360 k-points, spin-polarised): 5.6 min on 4 vCPUs (Intel Xeon).", "r²SCAN single point (16 atoms, 360 k-points, spin-polarised): 50 s on 16 vCPUs (AMD EPYC).", "Together these used 67 vCPU-minutes."]}}